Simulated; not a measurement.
{"formula": "VSbO4", "space_group": "I4_1md", "property": "magnetic ordering temperature, exchange couplings and magnons", "method": {"name": "r²SCAN fit to collinear orders' energies, with a classical Monte Carlo", "program": "The DFT code and UppASD 6.0.2", "known_error": "On insulators in our tests, it came within a quarter of the measured ordering temperature for 8 of 17, and was mostly too high."}, "notes": ["These values belong to the calculated collinear order, which may well not be the real one, and another order would have others.", "The couplings are from the energies of collinear orders, with the relaxed crystal held. 13 runs were made, in cells of up to 24 atoms. The k-meshes have 96 to 192 points.", "The model leaves out anisotropy, which can hold a collinear order against a small gain.", "The Curie–Weiss temperature is much rougher than an ordering temperature, and can have the wrong sign where couplings compete.", "A coupling's neighbours are the number of such pairs that an atom of its first site has, on average.", "With the same couplings, quantum spins S would have mean-field and Curie–Weiss temperatures (S + 1)/S times as large as these classical ones.", "The values leave out spin–orbit coupling.", "The remaining notes are on the crystal's structure and ground state.", "r²SCAN can choose the wrong magnetic order, or give one to a crystal that really has none."], "caution": "The crystal's structure or ground state is in some doubt; see the notes after the results.", "values": {"curie_temperature_K": null, "mean_field_temperature_K": null, "curie_weiss_temperature_K": 139, "model_keeps_the_order": false, "magnon_bandwidth_meV": null, "mean_spins_with_what_they_induce_μB": {"V": 2.0}, "chief_couplings": [{"pair": "V–V", "distance_Å": 3.61, "neighbours": 4, "J_meV": 11.2}, {"pair": "V–V", "distance_Å": 5.56, "neighbours": 8, "J_meV": 0.27}, {"pair": "V–V", "distance_Å": 5.69, "neighbours": 4, "J_meV": -1.0}, {"pair": "V–V", "distance_Å": 6.21, "neighbours": 2, "J_meV": -2.8}, {"pair": "V–V", "distance_Å": 6.52, "neighbours": 2, "J_meV": -0.49}, {"pair": "V–V", "distance_Å": 6.52, "neighbours": 2, "J_meV": -0.28}]}, "structure": {"cell": {"a": 6.517, "c": 6.215}, "sites": [["V", "4a", 0, 0, 0], ["Sb", "4a", 0, 0, 0.4862], ["O", "8b", 0, 0.1923, 0.7371], ["O", "8b", 0, 0.1983, 0.2463]], "relaxed_in": "r²SCAN", "starting_structure": "a calculated one from the Materials Project"}, "ground_state": {"method": "r²SCAN", "program": "dft", "energy_above_hull_meV_per_atom": 0, "magnetic_order": "ferromagnetic"}, "notes_on_the_results": {"notes": ["They are fitted to E = −Σ J e·e over pairs of unit vectors, so a positive J favours parallel spins. There are 6 couplings, out to 6.5 Å, which take in those of longer bonds. The fit misses the energies by 0.07 meV per spin, where those energies span 41 meV per spin.", "All of one atom's couplings add up to: V +35.9 meV.", "Cooled in UppASD, the model ends in a spiral with a period of about 17 Å, 2.7 meV per spin below this order. That gain is 13.2% of the cooled state's energy. In that state the V–V pairs at 3.61 Å that are parallel in this order have a mean cosine of +0.84, and the V–V pairs at 6.21 Å that are parallel in this order have a mean cosine of −0.65.", "In a classical Monte Carlo (UppASD) the cooled state orders at 85 K, against 159 K in mean field. Since that state isn't the collinear order that was calculated, neither of its temperatures is given as a value.", "The remaining notes are on the crystal's structure and ground state.", "The gap depends on the magnetic order: on the k-points of the final runs in r²SCAN, an order with opposed spins at +2.3 meV per V has a gap about 0.3 eV wider than the given order's.", "Without a U, the gap in r²SCAN of a compound with moments on an open d shell can be several times too narrow."]}, "run_times": {"this_property": ["r²SCAN single point, 2 runs (12 atoms, 192 k-points, spin-polarised): 20 to 28 s each on 4 vCPUs (AMD EPYC).", "r²SCAN single point, 11 runs (24 atoms, spin-polarised): from 11 s (5×5×5 k-mesh) to 24 s (96 k-points) on 16 vCPUs (AMD EPYC), summing to 3.4 min.", "UppASD, classical Heisenberg Monte Carlo temperature scan with the model's ground state (2 spins and 22 couplings per cell, supercells of some thousands of spins): 24 s on 16 vCPUs (AMD EPYC).", "Together these used 63 vCPU-minutes."]}}